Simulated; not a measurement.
{"formula": "KCe2Br8", "space_group": "P-1", "property": "band gap", "method": {"name": "HSE06, without phonons or spin–orbit coupling", "program": "dft"}, "notes": ["HSE06 exaggerates a metal's splitting of the spins, and can make a half-metal of one that really has no such gap, or no moments.", "The calculation keeps the crystal's symmetry, so it could miss a gap that needs orbitals or charges to order, or atoms to pair.", "The remaining notes are on the crystal's structure and ground state.", "An order of f orbitals can distort a crystal far more here than it really does.", "r²SCAN+U can choose the wrong magnetic order, or give one to a crystal that really has none."], "caution": "Some of these results are doubtful; see the notes after them.", "structure": {"cell": {"a": 5.875, "b": 7.557, "c": 8.445, "alpha": 111.03, "beta": 93.41, "gamma": 96.68}, "sites": [["K", "1a", 0, 0, 0], ["Ce", "2i", 0.4962, 0.6729, 0.3096], ["Br", "2i", 0.0166, 0.6949, 0.2143], ["Br", "2i", 0.2229, 0.3772, 0.416], ["Br", "2i", 0.3362, 0.9285, 0.6357], ["Br", "2i", 0.4829, 0.7096, 0.9557]], "relaxed_in": "r²SCAN+U (U = 1 eV on Ce)", "starting_structure": "a calculated one from the Alexandria database"}, "values": {"band_gap_eV": 0.0, "gap_of_one_spin_eV": 4.51, "sizes_of_the_largest_moments_within_atomic_spheres_μB": {"Ce": 0.88, "Br": 0.16}}, "ground_state": {"method": "r²SCAN+U", "program": "dft", "energy_above_hull_meV_per_atom": 53, "band_gap_eV": 0.0, "magnetic_order": "ferromagnetic", "kind_of_order_is_decided_in_this_method": false}, "notes_on_the_results": {"notes": ["It is a half-metal in HSE06: the minority spin has a gap of 4.51 eV, with the Fermi level about 0.2 eV above the gap's lower edge.", "HSE06's state is the lower of two that were found with the d or f orbitals filled differently, by 3 meV per atom.", "In r²SCAN+U it is a half-metal too.", "The remaining notes are on the crystal's structure and ground state.", "The crystal's relaxation moved far from the starting structure.", "The crystal's relaxation began in space group C2/m with 11 atoms in the primitive cell, and didn't keep that symmetry.", "The magnetic order is undecided, since the lowest states are too close to rank with confidence.", "The ground state's Fermi level lies about 0.1 eV below a gap of about 1.1 eV, with 1 hole between them for every 11 atoms.", "The crystal comes out as a metal with its U, which suits insulators: a U favours moments, and an order of charges or orbitals that would open a gap can be missed."], "on_the_method": {"known_error": "In our tests HSE06 and r²SCAN disagreed on which magnets are half-metals, as on Co₂MnSi and Co₂FeSi, and we have no test of one spin's gap against measurement."}}, "run_times": {"this_property": ["HSE06 single point with band energies, 2 runs (11 atoms, 45 k-points, bands at 12 k-points, spin-polarised): 14 to 92 min each on 32 vCPUs (Intel Xeon).", "PBEsol+U single point, 2 runs (11 atoms, 8 k-points, spin-polarised): 22 s to 4.5 min each on 4 vCPUs (Intel Xeon).", "PBEsol+U search for the lowest filling of the orbitals (11 atoms, 8 k-points, spin-polarised, light settings): 67 s on 4 vCPUs (Intel Xeon).", "Together these used 57 vCPU-hours."]}}